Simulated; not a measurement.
{"formula": "RbLi2Au2Sb2", "space_group": "R-3m", "property": "plasma frequency and Fermi velocity", "method": {"name": "r²SCAN+rVV10", "program": "The DFT code and BoltzTraP2 26.3.1", "known_error": "In our tests on 28 metals, its plasma frequencies missed the measured ones by 13% in the median and were mostly too high, most of all in the magnets Fe and FeSn, at 1.7 and 2.6 times the measured."}, "notes": ["BoltzTraP2 interpolated the bands from 1008 irreducible k-points. The sums over the Fermi surface are at 300 K, without spin–orbit coupling. The plasma frequency is Drude's, unscreened. All electrons are taken to have one mean free path λ, which isn't calculated. Correlations that make electrons heavier are left out."], "structure": {"cell": {"a": 4.568, "c": 28.597}, "sites": [["Rb", "3a", 0, 0, 0], ["Li", "6c", 0, 0, 0.1418], ["Au", "6c", 0, 0, 0.4456], ["Sb", "6c", 0, 0, 0.2423]], "relaxed_in": "r²SCAN+rVV10", "starting_structure": "a calculated one from the Alexandria database"}, "values": {"plasma_frequency_eV": 3.78, "rms_fermi_velocity_1e5_m_per_s": 9.12, "resistivity_times_mean_free_path_1e-16_ohm_m2": 32.1, "lowest_plasma_frequency_eV": 0.23, "highest_plasma_frequency_eV": 4.62, "resistivity_times_mean_free_path_along_best_axis_1e-16_ohm_m2": 21.4, "resistivity_times_mean_free_path_along_worst_axis_1e-16_ohm_m2": null}, "ground_state": {"method": "r²SCAN+rVV10", "program": "dft", "energy_above_hull_meV_per_atom": 0, "magnetic_order": "none"}, "notes_on_the_results": {"notes": ["The plasma frequency is 4.62 eV in the ab plane and 0.23 along c, with a root mean square of 3.78. On their own k-mesh, these sums have 0.16 states per eV and atom at the Fermi level.", "The resistivity times λ is 21.4 × 10⁻¹⁶ Ω m² in the ab plane and 8600 along c, with a harmonic mean of 32.1. A product of over 999 isn't given as a value, since it is only rough, and the k-mesh's noise can make it far too low."]}, "run_times": {"this_property": ["r²SCAN+rVV10 single point with band energies (7 atoms, 338 k-points, bands at 50 k-points): 15 s on 4 vCPUs (Intel Xeon).", "r²SCAN+rVV10 single point with band energies, 6 runs (7 atoms, 338 k-points): from 7 s (bands at 144 k-points) to 45 s (bands at 320 k-points) on 16 vCPUs, summing to 1.9 min.", "BoltzTraP2, band interpolation and Boltzmann transport, 4 runs (7 atoms, 4 bands): from 5 s (50 irreducible k-points) to 8 s (1,008 irreducible k-points) on 4 vCPUs (AMD EPYC), summing to 24 s.", "Together these used 33 vCPU-minutes."]}}